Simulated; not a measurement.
{"formula": "Ag2NiO3", "space_group": "P-3m1", "property": "orbital make-up of the electronic states", "method": {"name": "r²SCAN+U (U = 2.4 eV on Ni), with Löwdin's projections of the states", "program": "our DFT code", "known_error": "In our tests on eleven compounds of Cr to Ni, VASP's U, which acts on other orbitals than our DFT code's, gave the d states 1 to 9 points more of the valence edge, in one made the lowest empty state another band's, and moved the d states' centre up by up to 0.4 eV and the anion's p down by up to 0.6 in the five where those were compared, while another choice of orbitals often changes a share by 10 to 60% of itself."}, "notes": ["Our DFT code projects the states on free atoms' orbitals, made orthogonal by Löwdin's method, and our own script averages over energy, so counts and shares are approximate.", "A shell's centre is the mean energy of the middle 80% of its filled states, over all its element's atoms, and its marks are the means around their 10% and 90% points. Its count includes its share of the bonds, so a formally empty shell has one too.", "What a shell has below the lowest energy that is counted, as in the 2s bands of N, O and F, is left out, so its count can be short.", "Energies are from the Fermi level, and states are counted down to −12 eV. A shell may have gaps between its marks, so its centre is a mean and needn't be a level. Weight in a distant band can pull a mark far out, and the centre too.", "The U lowers the filled states of the shell that it acts on and raises the empty ones, so these figures depend on its size.", "Densities of states are of both spins, and are converged to about 5%, except beside narrow peaks and in dips. Those at the Fermi level are averaged over about 0.1 eV, so beside a steep edge they take in its tail.", "The rest of the states lies in shells that aren't named, such as most elements' outer s, or in no orbital, as between the atoms. Most metals' empty p shells aren't projected on, so their neighbours' counts and shares take in part of that weight.", "The remaining notes are on the crystal's structure and ground state.", "A non-collinear magnetic order, of which none was calculated, may be lower.", "r²SCAN+U can choose the wrong magnetic order, or give one to a crystal that really has none."], "caution": "The crystal's structure or ground state is in some doubt; see the notes after the results.", "structure": {"cell": {"a": 3.053, "c": 8.335}, "sites": [["Ag", "2d", "1/3", "2/3", 0.3219], ["Ni", "1a", 0, 0, 0], ["O", "1b", 0, 0, 0.5], ["O", "2d", "1/3", "2/3", 0.8746]], "relaxed_in": "r²SCAN+U (U = 2.4 eV on Ni)", "starting_structure": "a calculated one from the Open Quantum Materials Database"}, "values": {"filled_shells": {"Ag 4d": {"electrons_per_atom": 9.6, "centre_eV": -3.16, "lower_mark_eV": -5.2, "upper_mark_eV": -1.3}, "Ni 3d": {"electrons_per_atom": 8.2, "centre_eV": -3.25, "lower_mark_eV": -5.8, "upper_mark_eV": -1.6}, "O 2p": {"electrons_per_atom": 5.0, "centre_eV": -3.54, "lower_mark_eV": -6.0, "upper_mark_eV": -0.7}}, "states_at_the_fermi_level_per_eV_per_atom": 0.37, "mean_states_per_eV_per_atom_in_ranges_from_the_fermi_level": {"−1.5 to 0 eV": 0.7, "−0.3 to 0 eV": 0.45, "0 to 0.3 eV": 0.33, "0 to 1.5 eV": 0.22}, "shares_at_the_fermi_level_percent": {"O 2p": 60, "Ag 4d": 25, "Ni 3d": 11, "the rest": 4}, "states_at_the_fermi_level_per_eV_per_atom_of_its_element": {"Ag 4d": 0.28, "Ni 3d": 0.24, "O 2p": 0.44}}, "ground_state": {"method": "r²SCAN+U", "program": "our DFT code", "energy_above_hull_meV_per_atom": 127, "magnetic_order": "ferrimagnetic"}, "notes_on_the_results": {"notes": ["Within 1.5 eV of the Fermi level the density of states, per eV and atom and averaged over about 0.1 eV, is highest (1.36) at the lower end of that range. Unaveraged, it is under 0.002, as in a gap or a very light band, from about +1.23 to +1.43 eV.", "The remaining notes are on the crystal's structure and ground state.", "The electrons with a U may settle in several states, and this is the lowest that a search found in this cell.", "The crystal comes out as a metal with its U, which suits insulators: a U favours moments, and an order of charges or orbitals that would open a gap can be missed."]}, "run_times": {"this_property": ["Our DFT code, r²SCAN+U single point with density of states (6 atoms, 845 k-points, 5,000-point k-mesh for the density of states, spin-polarised): 19 s on 16 vCPUs (AMD EPYC)."]}}